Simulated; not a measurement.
{"formula": "Ba2CaWO6", "space_group": "I4/m", "property": "point defect", "of": {"defect": "O vacancy", "site": ["O", "4e", 0, 0, 0.2716]}, "method": {"name": "r²SCAN supercell at one k-point, searched from several starting structures in PBEsol, corrected for its size, and set against HSE06's band edges", "program": "VASP 6.6.1, with our DFT code for the band edges and the permittivity, and pydefect 0.10.1 for the correction", "known_error": "Seven anion vacancies' levels were 0.6 eV from measured ones on average; formation energies were 0.5 eV off for Schottky and Frenkel pairs, nearly all in halides, and a like calculation of neutral oxygen vacancies was 0.8 eV off."}, "notes": ["In such a compound of W, HSE06's gap may be too wide as well as too narrow, and the levels' depths err with it. The edges' error also passes into the formation energies of charged states, and of those with a shallow or localised carrier.", "The remaining notes are on the crystal's structure and ground state.", "In a wide-gap oxide of Ti, V, Nb, Ta, Mo or W, the gap in r²SCAN is typically 0 to 15% below the measured edge of absorption, by our tests."], "caution": "Some of these results are doubtful; see the notes after them.", "structure": {"cell": {"a": 5.928, "c": 8.44}, "sites": [["Ba", "4d", 0, 0.5, 0.25], ["Ca", "2a", 0, 0, 0], ["W", "2b", 0, 0, 0.5], ["O", "4e", 0, 0, 0.2716], ["O", "8h", 0.2442, 0.2998, 0]], "relaxed_in": "r²SCAN", "starting_structure": "a measured one from the Crystallography Open Database"}, "values": {"host_band_gap_eV": 4.33, "stable_charges": [2, 1, 0], "further_charges_may_be_stable": true, "transition_levels": [{"charges": "+2/+1", "above_valence_band_eV": 3.47, "below_conduction_band_eV": 0.85, "kind": "electron localised at the defect"}, {"charges": "+1/0", "above_valence_band_eV": null, "below_conduction_band_eV": null}], "formation_energy_with_fermi_level_at_valence_band_top_eV": {"+2": -5.75, "+1": -2.27, "0": 1.95}, "formation_energy_with_fermi_level_in_mid_gap_eV": -1.42, "growth_for_these_energies": {"favours_the_defect": "most", "chemical_potentials_from_elements_at_0_K_eV": {"O": -4.42}, "in_equilibrium_with": ["elemental W", "solid CaO from the Materials Project", "solid BaO from the Materials Project"]}, "opposite_growth": {"chemical_potentials_from_elements_at_0_K_eV": {"O": -1.1}, "in_equilibrium_with": ["O₂ gas at 1000 K and 1 bar"], "adds_to_formation_energy_eV": 3.32}, "unpaired_electrons": {"+2": 0, "+1": 1, "0": 0}, "capture_of_a_carrier": {"charge_before": 1, "captures": "hole", "zero_phonon_line_eV": 3.47, "relaxation_energy_eV": 0.89, "mean_phonon_energy_meV": 84, "huang_rhys_factor": 10.7, "classical_barrier_to_nonradiative_capture_eV": 1.86, "emission_peak_if_radiative_eV": 2.58, "emission_width_at_300_K_eV": 0.67}}, "ground_state": {"method": "r²SCAN", "program": "our DFT code", "energy_above_hull_meV_per_atom": 0, "magnetic_order": "none"}, "notes_on_the_results": {"notes": ["Charges from +2 to 0 were calculated, in a supercell of 60 atoms whose images lie 10.3 Å apart. There, at one mean-value k-point, away from Γ, VASP relaxed eight defect structures with PBEsol, and then, with r²SCAN, the best at each charge that the defect held. A relaxation stops, often at its first step in the second functional, once it is predicted to gain under 4 meV more in the first or 8 meV in the second, and that gain is counted. One that runs out of steps may have up to 50 meV left. The size correction (after Kumagai and Oba) uses a static permittivity of 24 to 27 by axis. Of two sites it is on the one that is lowest at a charge of +2, by 0.02 eV in PBEsol. Its other charges were started only there, and on another site its levels may differ.", "Aligned by the mean electrostatic potential, HSE06's valence-band top lies 0.72 eV below r²SCAN's, and its conduction-band bottom 0.35 eV above r²SCAN's, whose gap is 3.25 eV with the supercell's settings. These values leave out spin–orbit coupling, which narrows the ground state's gap by 0.02 eV. Unless it is said below, a deep level stays put while those edges move, so its depth changes by that edge's shift.", "At the level (+2/+1) the electron is localised on a single W (one with 5 O neighbours). Its energy is taken from the orbital that it fills, in the distorted cell with that orbital empty, since r²SCAN would spread it out, and moves with the conduction-band bottom from r²SCAN to HSE06. The level (+1/0) isn't settled, since if the localised electron comes out too deep, it comes out too near the conduction band. The crossing (+2/0) doesn't depend on that, and lies 3.85 eV above the valence-band top.", "At a charge of +2, its nearest W (at first 1.93 Å away) moves about 0.1 Å outwards, and its nearest Ca (at first 2.29 Å away) moves about 0.05 Å outwards. At a charge of 0, its nearest W (at first 1.93 Å away) moves by under 0.05 Å on average, and its nearest Ca (at first 2.29 Å away) moves by under 0.05 Å on average. At a charge of +1 the defect has the localised electron. 72% of its orbital is on one W. The W's 5 bonds to O, of 1.80 to 1.88 Å, lengthen by between 0.00 and 0.07 Å.", "At a charge of +1 the defect can capture a hole from the valence-band top, which frees 3.47 eV. The atoms then move, by 2.1 amu^½ Å in mass-weighted distance, and give 0.89 eV to phonons, so the emission peaks at 2.58 eV. Of that relaxation, 0.37 eV is the correction for the cell's size, mostly for the ions' polarisation beyond it. The motion and its forces are only those within the cell. By the forces that set off that motion, the phonons' mean energy is 84 meV, and so the Huang–Rhys factor is 11. That makes the band 0.64 eV wide at half its height in the cold, and 0.67 eV at 300 K. The two states' parabolas cross 1.9 eV up, which is the classical barrier to capture without light. Any error in HSE06's gap passes into these energies. Stiff modes rule the phonons' mean energy, so the Huang–Rhys factor is a lower bound. The hole is taken from its band's edge, though by this method it first traps itself in this crystal, by 0.68 eV, which would lower the zero-phonon line by as much. In our tests in GaN, this method's emission peaks were 0.15 to 0.9 eV too low.", "No run was made at a negative charge, since the search stops where PBEsol shows no level of the defect's own for more electrons, so such a state isn't ruled out.", "By this method an electron also traps itself in the perfect crystal, by 0.20 eV, so no more than the rest of its depth binds it to the defect.", "These numbers aren't settled, and are only for information. Counted from the valence-band top, the runs put the level (+1/0) at 4.22 eV.", "O₂ is taken as no richer than at 1000 K and 1 bar, and all else is at 0 K. With the Fermi level less than 2.87 eV above the valence-band top its energy is below zero, so it would form until it had pushed the Fermi level back."]}, "run_times": {"this_property": ["Our DFT code, HSE06 single point with band energies (10 atoms, 4×4×4 k-mesh, bands at 1 k-point): 28 s on 16 vCPUs (AMD EPYC).", "Our DFT code, r²SCAN single point with band energies (10 atoms, 5×5×5 k-mesh, bands at 4 k-points): 5 s on 4 vCPUs (AMD EPYC).", "Our DFT code, r²SCAN DFPT Γ-point phonons, permittivity and Born charges with their ground state (10 atoms, 4×4×4 k-mesh, further k-points of its own for the field's response): 15 s on 16 vCPUs (AMD EPYC).", "pydefect, finite-size charge corrections, 10 runs: 2 to 3 s each on 4 vCPUs, summing to 23 s.", "Its runs, timed or not, include those on the perfect crystal, and any on an element, but not those behind its hull of competing phases."]}}